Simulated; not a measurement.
{"subject": "GaAlAs₂ with Mg on 6.25% of the Ga sites (6.8×10²⁰ cm⁻³)", "series": ["Dopants on 6.25% of the Ga sites of GaAlAs₂ (6.8×10²⁰ cm⁻³)", "Mg on Ga in GaAlAs₂"], "host": {"name": "GaAlAs₂", "space_group": "P-4m2", "conventional_vectors_ang": {"a": [0.0, -4.014, 0.0], "b": [4.014, 0.0, 0.0], "c": [0.0, 0.0, 5.669]}, "about": "Its lattice was relaxed beforehand in our DFT code, with r²SCAN. It's an ordered model of an alloy whose real crystals are usually disordered.", "conduction_edge_at": "R", "valence_edge_at": "Γ"}, "cell": {"about": "One neutral dopant in a periodic cell with the undoped lattice, so the dopants form an ordered array, all of them substitutional, with no pairs, clusters or compensating defects. It doesn't show whether so much can be dissolved, or how much of it would be active in a real sample. In particular, one neutral dopant can't form a negative DX centre by taking another's electron.", "formula": "Ga15Al16As32Mg", "nearest_dopants_apart_ang": 11.4, "vectors_ang": [[8.028, 8.028, 0.0], [-8.028, 8.028, 0.0], [0.0, 8.028, 11.338]]}, "structure": {"method": "r²SCAN in VASP 6.6.1 (our patched build), on a k-mesh of 3×3×3, through Γ, with our own optimiser. PBEsol first relaxed 6 starts with no symmetry in a cell of 64 atoms: the dopant on its site, with its neighbours moved out or in, with a bond broken in either of two ways, and shaken. r²SCAN then relaxed the lowest few there, each with the symmetry that it nearly had, and the best once more with no symmetry and a bond stretched. A form with less symmetry is taken only if it's lower by about 0.03 eV. In r²SCAN, a dopant whose valence differs from the replaced atom's began with a moment, and unless one is given lost it, or was lower without it. A hybrid's own relaxation, which wasn't run, might trap a carrier that this leaves free.", "site": "Ga site, beside 4 As", "point_group": "-42m", "keeps_the_site's_symmetry": true, "dopant's_move_ang": 0.0, "bonds_ang": ["As 2.549", "As 2.549", "As 2.549", "As 2.549"], "the_replaced_atom's_bonds_ang": ["As 2.460", "As 2.460", "As 2.460", "As 2.460"], "atoms_near_the_dopant_ang": ["Mg 0.000 0.000 0.000", "As 0.000 2.080 1.474", "As -2.080 0.000 -1.474", "As 2.080 0.000 -1.474", "As 0.000 -2.080 1.474", "Al 1.995 2.033 2.842", "Al 2.033 -1.995 -2.842", "Al -2.033 1.995 -2.842", "Ga 0.000 4.023 0.021", "Al 2.033 1.995 -2.842", "Ga 4.023 0.000 -0.021", "Al -1.995 -2.033 2.842", "Ga -4.023 0.000 -0.021", "Al -1.995 2.033 2.842", "Al -2.033 -1.995 -2.842", "Ga 0.000 -4.023 0.021", "Al 1.995 -2.033 2.842"]}, "lattice_strain": {"method": "r²SCAN in VASP 6.6.1 (our patched build): the doped cell's stress, less the undoped cell's and corrected for the plane waves' cutoff and the forces left on its atoms, over the host's stiffness. This is the strain that would free the cell, to first order, averaged over the dopant's orientations. It includes the free carriers' own effect. The bands below are at the undoped lattice, and the gap's further change is the undoped host's under this strain, in r²SCAN.", "known_error": "Against measured lattices, for 17 dopants in Si, Ge, diamond, GaAs, GaSb and two oxides, the median error in the strain over the dopants' density was 0.25 Å³, or 9%, with every sign right, which passed our check. In those oxides, Nb's in SrTiO₃ was 1% too large, and Sn's in In₂O₃ 37% too small. It has no layered host.", "mean_linear_strain_percent": 0.158, "by_axis_percent": {"across c": 0.143, "along c": 0.187}, "linear_strain_over_the_dopants'_density_ang3": 2.31, "gap's_further_change_eV": -0.016}, "bands": {"method": "Each method is a self-consistent run in VASP 6.6.1 (our patched build) on the structure above, with a Gaussian smearing of 0.08 eV and no spin–orbit coupling. Our own script unfolds its orbitals by projecting them on the host's Bloch states. A doped cell's band edge is where most of the weight of the host's edge state has gone, so the dopant's own states may lie in the gap beyond it. Where the dopant splits degenerate states, an edge or valley is the mean of those that fold onto one k-point of the cell. Changes are from the same cell with no dopant, and an edge's own shift is against the mean potential at the cores of the host's atoms beyond the dopant's neighbours. A share on an atom is that of the weight within all the atoms' spheres. Carriers count as free where over half of their orbital (or 35%, if that gives a whole number of them) lies on the host's few states nearest the edge, or nearly all on its nearest dozen, and the edge itself holds some. Two filled orbitals that share one such state evenly count as one. The plane waves reach 430 eV, with the PAW files Al_GW, As_GW, Ga_d_GW and Mg_GW. The undoped host's Fermi surface for that many carriers comes from fine k-meshes of its primitive cell, in the same method, at 0 K, and gives the rigid bands' values. The unfolded band's shift and slope at 4 pairs of k-points then give the values with the dopant, and those with the same carriers in a uniform background in its place. Those points lie away from the array's Bragg planes, on HSE06's surface for the nearest of 0.5, 1, 2 or 3 carriers in the cell. An ordered array also slows an orbital just by mixing in the host's states that it folds nearby, as a random alloy wouldn't. So the slope is divided by that which the same mixture of up to 14 of the nearest would have in the rigid bands. The Fermi level and the edges keep the array's repulsion between those states, except among nearly level ones, whose mean is taken. The optical mass is ne²/ε₀ωp², with ωp unscreened, so a measured plasma edge lies lower by about √ε∞. It has no enhancement by phonons. None of these functionals has the carriers' dynamical screening, which narrows a real doped crystal's gap, and only the hybrid has part of their exchange. The absorption edge is the lowest vertical transition that the carriers don't block, whether or not it's allowed, with no excitons or band tails. The band that holds no carriers is taken to shift as its edge does. The array folds host states near the valence edge onto each other, and the dopant's self-consistent potential mixes them. The scattering potential is the root-mean-square matrix element between those that first become nearly level, about 0.21 eV from the edge and 0.55 Å⁻¹ apart, times the cell's volume. Where a second band is nearly level at the same wavevector, the mean includes the element with it too, which may be zero by symmetry. In the Born approximation the rate of scattering between them goes as its square. It isn't a mobility, and says nothing of scattering between other states. It's left out where the dopant mixes them strongly with further levels.", "known_error": "The masses missed our check against measured plasma energies: for 10 pairs of host and dopant, HSE06's median error was 32%, and the meta-GGAs' 19 to 34%. In HSE06, Mo in In₂O₃ got no mass, and counts as a miss. P in Ge was within 1%, Sn in In₂O₃ about 10% too light, C in GaAs 45% too heavy, and Nb in SrTiO₃ 65% too light. Two labs' masses for Al in ZnO themselves differ by a factor of 1.8. The rise of the absorption edge, or of the Fermi level over the valence edge, missed our check: for 10 donors in oxides and GaN, HSE06's was always above the measured one, by a median of 0.24 eV, or 82%, and the meta-GGAs' by 0.23 to 0.29 eV. It had the right order in 39 of the 41 pairs of one lab's samples that differ by over 0.05 eV. The gap's narrowing by carriers missed our check: for Si in β-Ga₂O₃ and Zn in GaAs, HSE06 gave only about 12% of that inferred from measurements, and the meta-GGAs about 5%. In our tests on F in ZnO and Al in Si, a cutoff of 620 eV with finer grids moved the meta-GGAs' change of gap, Fermi level and mass by at most 1%. For Al in 54 atoms of Si, a finer k-mesh moved HSE06's by 3%, 1% and under 1%. The array's shape matters. For 147 dopants in two shapes of cell, scaled to one concentration, r²SCAN's change of gap differed by a median of 0.012 eV (28% of it), and for one in ten by over 0.04 eV, or more than its own size. Between two shapes of cell, for 120 donors and acceptors in r²SCAN, the dopant's effect on the Fermi level differed by a median of 0.006 eV (2% of its depth), and for one in ten by over 0.04 eV (9%). Its effect on the mass differed by under 4% of the mass for nine in ten.", "HSE06, a screened hybrid": {"k_mesh": "2×2×2, shifted off Γ", "spin": "It was run without spin.", "outcome": "Each dopant gives 1 free hole to the host's valence band, or 6.8×10²⁰ cm⁻³.", "undoped_gap_eV": 1.825, "gap_change_eV": -0.005, "conduction_edge": {"shift_eV": 0.075, "weight_kept_percent": 85, "on_the_dopant_percent": 0.1, "split_between": [{"shift_eV": 0.036, "weight_percent": 70}, {"shift_eV": 0.261, "weight_percent": 15}, {"shift_eV": 0.588, "weight_percent": 9}]}, "valence_edge": {"shift_eV": 0.08, "weight_kept_percent": 97, "on_the_dopant_percent": 0.5}, "next_valleys": [{"band": "conduction", "at": "Γ", "from_the_edge_when_undoped_eV": 0.051, "change_eV": 0.039}, {"band": "conduction", "at": "0.94 of the way from Γ to M", "from_the_edge_when_undoped_eV": 0.254, "change_eV": -0.008}], "free_holes": {"with_the_dopant": {"fermi_level_below_the_valence_edge_eV": 0.19, "fermi_level_below_the_conduction_edge_eV": 2.01, "optical_mass_in_electron_masses": 0.483, "unscreened_plasma_energy_eV": 1.4}, "undoped_in_a_uniform_background": {"gap_change_eV": -0.014, "fermi_level_below_the_valence_edge_eV": 0.2, "absorption_edge's_rise_eV": 0.237, "optical_mass_in_electron_masses": 0.463, "unscreened_plasma_energy_eV": 1.43}, "undoped_with_rigid_bands": {"fermi_level_below_the_valence_edge_eV": 0.188, "absorption_edge's_rise_eV": 0.244, "optical_mass_in_electron_masses": 0.465, "optical_mass_by_axis": {"across c": 0.466, "along c": 0.463}, "unscreened_plasma_energy_eV": 1.42, "states_at_the_fermi_level_per_eV_cm3": 5.7e+21}}, "band_at_the_fermi_surface": {"slope_over_the_undoped_band's": 0.96, "at_each_pair_of_k_points": [0.97, 0.97, 0.97, 0.95], "with_only_the_seven_nearest_put_down_to_the_array": 0.95, "with_the_array's_own_slowing": 0.93, "weight_kept_percent": 95, "on_the_dopant_percent": 0.6, "mostly_in_its_shell": "p", "on_the_replaced_atom_when_undoped_percent": 0.9}, "scattering_potential_for_holes_eV_ang3": 11.0, "notes": ["It's given no absorption edge with the dopant, since the conduction band wasn't followed at that transition's k-point."]}, "r²SCAN, a meta-GGA": {"k_mesh": "5×5×5, through Γ", "spin": "It was run without spin.", "outcome": "Each dopant gives 1 free hole to the host's valence band, or 6.8×10²⁰ cm⁻³.", "undoped_gap_eV": 1.448, "gap_change_eV": 0.019, "conduction_edge": {"shift_eV": 0.072, "weight_kept_percent": 84, "on_the_dopant_percent": 0.1, "split_between": [{"shift_eV": 0.041, "weight_percent": 72}, {"shift_eV": 0.264, "weight_percent": 12}, {"shift_eV": 0.589, "weight_percent": 9}]}, "valence_edge": {"shift_eV": 0.053, "weight_kept_percent": 97, "on_the_dopant_percent": 0.5}, "next_valleys": [{"band": "conduction", "at": "Γ", "from_the_edge_when_undoped_eV": 0.074, "change_eV": 0.043}, {"band": "conduction", "at": "0.94 of the way from Γ to M", "from_the_edge_when_undoped_eV": 0.304, "change_eV": -0.004}], "free_holes": {"with_the_dopant": {"fermi_level_below_the_valence_edge_eV": 0.174, "fermi_level_below_the_conduction_edge_eV": 1.642, "optical_mass_in_electron_masses": 0.504, "unscreened_plasma_energy_eV": 1.37}, "undoped_in_a_uniform_background": {"gap_change_eV": 0.013, "fermi_level_below_the_valence_edge_eV": 0.185, "absorption_edge's_rise_eV": 0.259, "optical_mass_in_electron_masses": 0.481, "unscreened_plasma_energy_eV": 1.4}, "undoped_with_rigid_bands": {"fermi_level_below_the_valence_edge_eV": 0.186, "absorption_edge's_rise_eV": 0.25, "optical_mass_in_electron_masses": 0.479, "optical_mass_by_axis": {"across c": 0.479, "along c": 0.478}, "unscreened_plasma_energy_eV": 1.4, "states_at_the_fermi_level_per_eV_cm3": 5.9e+21}, "rigid_bands'_change_with_spin_orbit_coupling": {"fermi_level's_depth_eV": 0.087, "optical_mass_percent": 24}}, "band_at_the_fermi_surface": {"slope_over_the_undoped_band's": 0.95, "at_each_pair_of_k_points": [0.96, 0.95, 0.95, 0.95], "with_only_the_seven_nearest_put_down_to_the_array": 0.94, "with_the_array's_own_slowing": 0.92, "weight_kept_percent": 95, "on_the_dopant_percent": 0.6, "mostly_in_its_shell": "p", "on_the_replaced_atom_when_undoped_percent": 0.9}, "scattering_potential_for_holes_eV_ang3": 9.0, "notes": ["It's given no absorption edge with the dopant, since the conduction band wasn't followed at that transition's k-point."]}, "TASK, a meta-GGA made for band gaps": {"k_mesh": "5×5×5, through Γ", "spin": "It was run without spin.", "outcome": "Each dopant gives 1 free hole to the host's valence band, or 6.8×10²⁰ cm⁻³.", "undoped_gap_eV": 1.996, "conduction_edge": {"note": "It isn't well defined, since the dopant spreads its weight over levels that lie well apart.", "split_between": [{"shift_eV": 0.036, "weight_percent": 49}, {"shift_eV": 0.099, "weight_percent": 29}, {"shift_eV": 0.602, "weight_percent": 10}]}, "valence_edge": {"shift_eV": 0.055, "weight_kept_percent": 97, "on_the_dopant_percent": 0.4}, "next_valleys": [{"band": "conduction", "at": "Γ", "from_the_edge_when_undoped_eV": 0.16, "change_eV": null}, {"band": "conduction", "at": "0.94 of the way from Γ to M", "from_the_edge_when_undoped_eV": 0.352, "change_eV": null}], "free_holes": {"with_the_dopant": {"fermi_level_below_the_valence_edge_eV": 0.18, "optical_mass_in_electron_masses": 0.5, "unscreened_plasma_energy_eV": 1.37}, "undoped_in_a_uniform_background": {"gap_change_eV": 0.015, "fermi_level_below_the_valence_edge_eV": 0.192, "optical_mass_in_electron_masses": 0.475, "unscreened_plasma_energy_eV": 1.41}, "undoped_with_rigid_bands": {"fermi_level_below_the_valence_edge_eV": 0.192, "optical_mass_in_electron_masses": 0.473, "optical_mass_by_axis": {"across c": 0.475, "along c": 0.471}, "unscreened_plasma_energy_eV": 1.41, "states_at_the_fermi_level_per_eV_cm3": 5.7e+21}}, "band_at_the_fermi_surface": {"slope_over_the_undoped_band's": 0.95, "at_each_pair_of_k_points": [0.95, 0.94, 0.95, 0.95], "with_only_the_seven_nearest_put_down_to_the_array": 0.93, "with_the_array's_own_slowing": 0.91, "weight_kept_percent": 95, "on_the_dopant_percent": 0.5, "mostly_in_its_shell": "p", "on_the_replaced_atom_when_undoped_percent": 0.9}, "scattering_potential_for_holes_eV_ang3": 9.0}, "LAK, a meta-GGA made for gaps and bonding": {"k_mesh": "5×5×5, through Γ", "spin": "It was run without spin.", "outcome": "Each dopant gives 1 free hole to the host's valence band, or 6.8×10²⁰ cm⁻³.", "undoped_gap_eV": 1.811, "conduction_edge": {"note": "It isn't well defined, since the dopant spreads its weight over levels that lie well apart.", "split_between": [{"shift_eV": 0.033, "weight_percent": 49}, {"shift_eV": 0.088, "weight_percent": 29}, {"shift_eV": 0.547, "weight_percent": 11}]}, "valence_edge": {"shift_eV": 0.059, "weight_kept_percent": 97, "on_the_dopant_percent": 0.5}, "next_valleys": [{"band": "conduction", "at": "Γ", "from_the_edge_when_undoped_eV": 0.143, "change_eV": null}, {"band": "conduction", "at": "0.94 of the way from Γ to M", "from_the_edge_when_undoped_eV": 0.248, "change_eV": null}], "free_holes": {"with_the_dopant": {"fermi_level_below_the_valence_edge_eV": 0.174, "optical_mass_in_electron_masses": 0.519, "unscreened_plasma_energy_eV": 1.35}, "undoped_in_a_uniform_background": {"gap_change_eV": 0.009, "fermi_level_below_the_valence_edge_eV": 0.185, "absorption_edge's_rise_eV": 0.216, "optical_mass_in_electron_masses": 0.495, "unscreened_plasma_energy_eV": 1.38}, "undoped_with_rigid_bands": {"fermi_level_below_the_valence_edge_eV": 0.185, "absorption_edge's_rise_eV": 0.211, "optical_mass_in_electron_masses": 0.493, "optical_mass_by_axis": {"across c": 0.493, "along c": 0.493}, "unscreened_plasma_energy_eV": 1.38, "states_at_the_fermi_level_per_eV_cm3": 5.9e+21}}, "band_at_the_fermi_surface": {"slope_over_the_undoped_band's": 0.95, "at_each_pair_of_k_points": [0.96, 0.95, 0.95, 0.95], "with_only_the_seven_nearest_put_down_to_the_array": 0.93, "with_the_array's_own_slowing": 0.91, "weight_kept_percent": 94, "on_the_dopant_percent": 0.7, "mostly_in_its_shell": "p", "on_the_replaced_atom_when_undoped_percent": 0.9}, "scattering_potential_for_holes_eV_ang3": 10.0, "notes": ["It's given no absorption edge with the dopant, since the conduction band wasn't followed at that transition's k-point."]}, "agreement": "The methods agree on the number of free carriers. At the undoped lattice the gap changes by no more than 0.01 eV in HSE06, and widens in r²SCAN. Against the rigid bands', the optical mass changes by no more than 8% in HSE06, r²SCAN, TASK and LAK."}, "run_times": ["PBEsol relaxation of a doped cell in VASP, 6 runs (64 atoms): 205 to 297 s each on 8 vCPUs (AMD EPYC).", "r²SCAN relaxation of a doped cell in VASP, 2 runs (64 atoms): 2,358 to 2,945 s each on 32 vCPUs (AMD EPYC).", "r²SCAN bands of the doped cell in VASP (64 atoms): 969 s on 32 vCPUs (AMD EPYC).", "r²SCAN stress of the doped cell in VASP (64 atoms): 1,343 s on 32 vCPUs (AMD EPYC).", "r²SCAN stress of the undoped cell in VASP (64 atoms): 1,414 s on 32 vCPUs (AMD EPYC).", "r²SCAN bands of the undoped cell in VASP (64 atoms): 2,496 s on 32 vCPUs (Intel Xeon).", "r²SCAN bands of the undoped cell with carriers in a uniform background in VASP (64 atoms): 1,301 s on 32 vCPUs (AMD EPYC).", "TASK bands of the doped cell in VASP (64 atoms): 1,782 s on 32 vCPUs (Intel Xeon).", "TASK bands of the undoped cell in VASP (64 atoms): 1,316 s on 32 vCPUs (AMD EPYC).", "TASK bands of the undoped cell with carriers in a uniform background in VASP (64 atoms): 1,671 s on 32 vCPUs (AMD EPYC).", "LAK bands of the doped cell in VASP (64 atoms): 1,087 s on 32 vCPUs (Intel Xeon).", "LAK bands of the undoped cell in VASP (64 atoms): 1,797 s on 32 vCPUs (AMD EPYC).", "LAK bands of the undoped cell with carriers in a uniform background in VASP (64 atoms): 1,262 s on 32 vCPUs (Intel Xeon).", "HSE06 bands of the doped cell in VASP (64 atoms): 5,497 s on 32 vCPUs (Intel Xeon).", "HSE06 bands of the undoped cell in VASP (64 atoms): 8,037 s on 32 vCPUs (Intel Xeon).", "HSE06 bands of the undoped cell with carriers in a uniform background in VASP (64 atoms): 7,424 s on 32 vCPUs (Intel Xeon)."]}